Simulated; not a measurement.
{"formula": "CsRbZrF6", "space_group": "P-31c", "property": "effective masses", "method": {"name": "r²SCAN without spin–orbit coupling or phonons, as the bare bands' conductivity masses, averaged over each edge's carriers at 300 K", "program": "The DFT code and BoltzTraP2 26.3.1", "known_error": "We have no test on bands as narrow as its holes', whose masses depend strongly on the functional, and whose real carriers often hop as small polarons, while in our tests the electrons' masses of 12 semiconductors were 8% off HSE06's."}, "notes": ["A carrier's mass is the harmonic mean over directions.", "The distance to the next band is the least at one k-point, among the states within 0.1 eV of the edge.", "The remaining notes are on the crystal's structure and ground state.", "The gap of a halide in r²SCAN is typically 25 to 35% too narrow, by our tests."], "values": {"electron_mass_mₑ": 0.72, "electron_masses_by_direction_mₑ": {"in the ab plane": 0.74, "along c": 0.67}, "electron_density_of_states_mass_mₑ": 0.68, "effective_density_of_conduction_states_at_300_K_per_cm3": 1.4e+19, "conduction_bottom_at": "Γ", "distance_to_the_next_conduction_band_eV": 0.23, "hole_mass_mₑ": 22, "hole_masses_by_direction_mₑ": {"in the ab plane": 22, "along c": 22}, "hole_density_of_states_mass_mₑ": 22, "effective_density_of_valence_states_at_300_K_per_cm3": 2.6e+21, "valence_top_at": "Γ", "distance_to_the_next_valence_band_eV": 0.0}, "structure": {"cell": {"a": 6.77, "c": 10.513}, "sites": [["Cs", "2b", 0, 0, 0], ["Rb", "2c", "1/3", "2/3", 0.25], ["Zr", "2d", "2/3", "1/3", 0.25], ["F", "12i", 0.0837, 0.4211, 0.6431]], "relaxed_in": "r²SCAN", "starting_structure": "a calculated one from the Alexandria database"}, "ground_state": {"method": "r²SCAN", "program": "dft", "energy_above_hull_meV_per_atom": 43, "magnetic_order": "none"}, "notes_on_the_results": {"notes": ["The interpolation failed our checks on a uniform k-mesh of 144 points, so these masses are from one of 384, with any finer points near the band edges."]}, "run_times": {"this_property": ["r²SCAN single point with band energies (18 atoms, 24 k-points, bands at 24 k-points): 31 s on 4 vCPUs (Intel Xeon).", "r²SCAN single point with band energies, 9 runs (18 atoms, 24 k-points): from 9 s (bands at 29 k-points) to 75 s (bands at 291 k-points) on 16 vCPUs (Intel Xeon), summing to 5.1 min.", "BoltzTraP2, band interpolation and Boltzmann transport, 2 runs (18 atoms, 23 bands): 4 s (103 irreducible k-points) and 5 s (581 irreducible k-points) on 4 vCPUs (AMD EPYC).", "Together these used 84 vCPU-minutes."]}}